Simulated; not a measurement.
{"material": "amorphous La₀.₉Ga₀.₁O₁.₅ on SiGe", "family": "amorphous insulators on silicon, germanium and other cubic channels", "design": {"channel": "SiGe", "host": "La", "guest": "Ga", "share": 0.1, "nitrogen": 0}, "what": "one periodic stack of amorphous La₀.₉Ga₀.₁O₁.₅ and SiGe(001), with two interfaces", "formula": "Ga4La38Ge44O79Si44", "method": "A stack is periodic, with two abrupt interfaces on SiGe(001), and has no native oxide, interlayer, hydrogen or fixed charge. The insulator has just enough extra anions to take the electrons of the faces' cut bonds. The channel is an unstrained, ordered cell of eight atoms, and not a random alloy. The insulator was melted and quenched between the faces by the learned potential PET-MAD, with every mass set to 25 u, under restraints that keep the channel whole, its back bonds free of anions, the anions apart and the film unpolarised. Then r²SCAN relaxed it for up to about eight steps at one k-point, with the channel's inner planes held, and lined up the two sides by the potentials at their atoms. The insulator's edges are medians over 6 cells of the glass alone, which PET-MAD quenched and r²SCAN relaxed. They are from PBE0 with 1/ε∞ of exact exchange, in one snapshot of PET-MAD's zero-point and 300 K vibrations. The channel's edges are HSE06's at r²SCAN's lattice, with the valence edge raised as spin–orbit coupling raises r²SCAN's. The code is our DFT code, but for the channel's lattice and spin–orbit shift and the glass's ε∞, which are VASP's.", "check_against_measurements": {"summary": "This method failed its check, against internal photoemission from one group on 12 channels and photoemission from seven groups on silicon. Between channels, a change in the insulator's conduction edge over the channel's valence edge was 0.68 eV off (root mean square), where 0.5 was allowed and predicting no change gives 0.70. A change of insulator was 0.69 eV off for electrons, against 0.64, and 0.87 for holes, against 0.92. Without silica, both were about twice as far off as predicting no change. Against internal photoemission, the conduction edges of insulators other than silica lay 0.5 eV too low on silicon, on average, and 0.5 eV too high on germanium. Barriers for holes were 0.7 eV too high on average, and Al₂O₃'s and HfO₂'s on silicon 0.9 to 2.3 eV too high. Nine of the alloy channels weren't compared, SiGe among them. The channel's gap, which the barrier for electrons subtracts, is unchecked, as are the density, the permittivity and the bonds.", "properties": {}}, "caveats": ["The potential feels no long-range field, and it sets where the ions near the interface end up, and so the interface's dipole. Melting eight pairs again in r²SCAN moved their mean barriers by up to 0.7 eV, and the standard errors leave that out.", "A stack has a gap if r²SCAN gives it over 0.3 eV at its one k-point. The others are averaged in, and the mean is unsound if they are the majority.", "By our own rule, a cell is partly crystallised if its cations' strongest Bragg peak is over half a perfect crystal's. Glassy ones have 0.15 to 0.4 of it, and some lie between.", "The hybrid's gaps of these glasses can miss those of real films by about 2 eV either way. Silica's is 9.9 eV against a measured 8.9 (Afanas'ev and Stesmans, 2000)."], "this_stack": {"electron_barrier_ev": 2.533, "hole_barrier_ev": 1.796, "r2scan_gap_at_one_k_point_ev": 0.427}, "mean_of_all_stacks": {"electron_barrier_ev": 2.172, "hole_barrier_ev": 2.157, "percent_with_a_gap": 90.0}, "partly_crystallised": false, "strongest_bragg_peak_of_the_cations": 0.246, "mean_atom_of_the_channel_faces": {"bonds_to_insulator_anions": 1.938, "bonds_to_insulator_cations": 0.0, "bonds_along_the_face": 0.0, "share_with_under_four_bonds": 0.062}, "largest_force_left_ev_angstrom": 0.067, "quench_ps": 13.8, "structure_from_learned_potential": {"lattice_angstrom": [[11.106, 0.0, 0.0], [0.0, 11.106, 0.0], [0.0, 0.0, 32.766]], "sites_fractional": [["Si", 0.0287, 0.0213, 0.4258], ["Ge", 0.2415, 0.2297, 0.4191], ["Si", 0.0425, 0.5032, 0.4296], ["Ge", 0.2474, 0.7473, 0.4308], ["Si", 0.5335, 0.0037, 0.4238], ["Ge", 0.7334, 0.2403, 0.4195], ["Si", 0.5318, 0.5187, 0.4253], ["Ge", 0.7419, 0.7388, 0.422], ["Si", 0.1298, 0.3763, 0.3798], ["Ge", 0.3865, 0.1098, 0.3812], ["Si", 0.1248, 0.8716, 0.3828], ["Ge", 0.3816, 0.6288, 0.3856], ["Si", 0.6179, 0.3781, 0.3784], ["Ge", 0.8876, 0.1245, 0.3827], ["Si", 0.6286, 0.873, 0.3784], ["Ge", 0.8916, 0.6142, 0.3852], ["Si", 0.0039, 0.2529, 0.3391], ["Ge", 0.2463, 0.9967, 0.3394], ["Si", 0.0026, 0.748, 0.3405], ["Ge", 0.2544, 0.5051, 0.3398], ["Si", 0.4996, 0.247, 0.3387], ["Ge", 0.7535, 0.004, 0.3391], ["Si", 0.5018, 0.7486, 0.3393], ["Ge", 0.752, 0.5029, 0.3398], ["Si", 0.1223, 0.125, 0.2966], ["Ge", 0.3778, 0.375, 0.2966], ["Si", 0.1223, 0.625, 0.2966], ["Ge", 0.3778, 0.875, 0.2966], ["Si", 0.6223, 0.125, 0.2966], ["Ge", 0.8778, 0.375, 0.2966], ["Si", 0.6223, 0.625, 0.2966], ["Ge", 0.8778, 0.875, 0.2966], ["Si", 0.0027, 0.0, 0.2542], ["Ge", 0.2472, 0.25, 0.2542], ["Si", 0.0027, 0.5, 0.2542], ["Ge", 0.2472, 0.75, 0.2542], ["Si", 0.5027, 0.0, 0.2542], ["Ge", 0.7472, 0.25, 0.2542], ["Si", 0.5027, 0.5, 0.2542], ["Ge", 0.7472, 0.75, 0.2542], ["Si", 0.1223, 0.375, 0.2118], ["Ge", 0.3778, 0.125, 0.2118], ["Si", 0.1223, 0.875, 0.2118], ["Ge", 0.3778, 0.625, 0.2118], ["Si", 0.6223, 0.375, 0.2118], ["Ge", 0.8778, 0.125, 0.2118], ["Si", 0.6223, 0.875, 0.2118], ["Ge", 0.8778, 0.625, 0.2118], ["Si", 0.0027, 0.25, 0.1695], ["Ge", 0.2472, 0.0, 0.1695], ["Si", 0.0027, 0.75, 0.1695], ["Ge", 0.2472, 0.5, 0.1695], ["Si", 0.5027, 0.25, 0.1695], ["Ge", 0.7472, 0.0, 0.1695], ["Si", 0.5027, 0.75, 0.1695], ["Ge", 0.7472, 0.5, 0.1695], ["Si", 0.1223, 0.125, 0.1271], ["Ge", 0.3778, 0.375, 0.1271], ["Si", 0.1223, 0.625, 0.1271], ["Ge", 0.3778, 0.875, 0.1271], ["Si", 0.6223, 0.125, 0.1271], ["Ge", 0.8778, 0.375, 0.1271], ["Si", 0.6223, 0.625, 0.1271], ["Ge", 0.8778, 0.875, 0.1271], ["Si", 0.0054, 0.9998, 0.0837], ["Ge", 0.2518, 0.246, 0.0828], ["Si", 0.0034, 0.5001, 0.086], ["Ge", 0.253, 0.7489, 0.085], ["Si", 0.5039, 0.0034, 0.0837], ["Ge", 0.746, 0.2493, 0.0847], ["Si", 0.5073, 0.4993, 0.083], ["Ge", 0.7471, 0.7501, 0.0823], ["Si", 0.1239, 0.3787, 0.0442], ["Ge", 0.3928, 0.1323, 0.0375], ["Si", 0.1339, 0.877, 0.0421], ["Ge", 0.3956, 0.6387, 0.0418], ["Si", 0.6255, 0.3718, 0.0391], ["Ge", 0.8785, 0.1271, 0.043], ["Si", 0.625, 0.8844, 0.0403], ["Ge", 0.884, 0.6213, 0.0417], ["Si", 0.9886, 0.2673, 0.004], ["Ge", 0.2844, 0.9792, 0.9973], ["Si", 0.0325, 0.7293, 0.0043], ["Ge", 0.2441, 0.5238, 0.0061], ["Si", 0.534, 0.238, 0.9908], ["Ge", 0.7387, 0.0227, 0.9965], ["Si", 0.5, 0.7791, 0.9951], ["Ge", 0.7754, 0.4742, 0.9971], ["O", 0.9682, 0.9706, 0.4664], ["O", 0.4544, 0.6118, 0.7476], ["O", 0.3024, 0.8425, 0.7037], ["La", 0.8187, 0.347, 0.7961], ["O", 0.2476, 0.5097, 0.5662], ["O", 0.4947, 0.2096, 0.7848], ["La", 0.9501, 0.7571, 0.5919], ["La", 0.4108, 0.6179, 0.8241], ["O", 0.4794, 0.2976, 0.9497], ["La", 0.0126, 0.7711, 0.4886], ["La", 0.3893, 0.1083, 0.5771], ["O", 0.9659, 0.789, 0.9658], ["La", 0.9112, 0.3764, 0.9017], ["La", 0.8148, 0.3906, 0.6193], ["O", 0.0617, 0.1893, 0.9712], ["O", 0.7066, 0.6272, 0.7003], ["O", 0.5002, 0.4623, 0.8632], ["La", 0.9261, 0.6036, 0.7006], ["La", 0.281, 0.7997, 0.5908], ["La", 0.8119, 0.7302, 0.9232], ["O", 0.6201, 0.1224, 0.4315], ["O", 0.2624, 0.9827, 0.6271], ["O", 0.1922, 0.2702, 0.6496], ["Ga", 0.6332, 0.174, 0.7522], ["O", 0.1172, 0.4002, 0.9103], ["La", 0.7856, 0.9989, 0.6466], ["O", 0.3516, 0.4559, 0.6458], ["O", 0.8574, 0.6008, 0.6272], ["O", 0.7734, 0.7779, 0.4728], ["La", 0.4995, 0.5278, 0.9293], ["O", 0.3006, 0.2816, 0.4655], ["La", 0.1063, 0.4936, 0.7898], ["O", 0.3087, 0.2117, 0.8752], ["La", 0.0991, 0.902, 0.6833], ["O", 0.5985, 0.8704, 0.6666], ["O", 0.7187, 0.8754, 0.7994], ["O", 0.2425, 0.0307, 0.9478], ["O", 0.3042, 0.4835, 0.9577], ["O", 0.7375, 0.3765, 0.5514], ["O", 0.8917, 0.3609, 0.9817], ["O", 0.3975, 0.3278, 0.7144], ["O", 0.1985, 0.1641, 0.5559], ["O", 0.1481, 0.8271, 0.899], ["O", 0.4144, 0.3086, 0.5465], ["O", 0.5655, 0.0346, 0.8555], ["La", 0.5717, 0.4658, 0.7063], ["La", 0.4569, 0.4911, 0.5838], ["La", 0.8943, 0.0299, 0.7529], ["O", 0.7321, 0.5128, 0.9465], ["O", 0.5025, 0.945, 0.757], ["O", 0.632, 0.1358, 0.9784], ["La", 0.2463, 0.2681, 0.9377], ["O", 0.7449, 0.1395, 0.7926], ["Ga", 0.3506, 0.2353, 0.7583], ["O", 0.0121, 0.4341, 0.4707], ["O", 0.8611, 0.8551, 0.7001], ["O", 0.1986, 0.643, 0.8276], ["O", 0.4496, 0.1777, 0.6411], ["O", 0.9443, 0.6027, 0.8942], ["O", 0.4993, 0.9444, 0.4661], ["O", 0.606, 0.6466, 0.5519], ["La", 0.6109, 0.8771, 0.5283], ["La", 0.7416, 0.5495, 0.51], ["O", 0.7423, 0.2813, 0.8645], ["O", 0.1327, 0.6331, 0.9857], ["La", 0.5114, 0.244, 0.8583], ["O", 0.6166, 0.1072, 0.5325], ["O", 0.1108, 0.8044, 0.5463], ["O", 0.7464, 0.8598, 0.5897], ["O", 0.2864, 0.0978, 0.7343], ["Ga", 0.3532, 0.2964, 0.6616], ["O", 0.3914, 0.8654, 0.9767], ["La", 0.0865, 0.2767, 0.7137], ["O", 0.212, 0.9735, 0.8362], ["La", 0.3385, 0.8958, 0.8909], ["O", 0.7371, 0.2948, 0.4701], ["O", 0.2234, 0.3114, 0.7833], ["O", 0.3717, 0.669, 0.895], ["La", 0.7914, 0.0606, 0.8605], ["O", 0.9788, 0.1485, 0.8908], ["O", 0.641, 0.6138, 0.4355], ["La", 0.2915, 0.9144, 0.7735], ["O", 0.7981, 0.9737, 0.95], ["O", 0.6847, 0.3303, 0.7382], ["O", 0.9726, 0.2257, 0.7673], ["O", 0.0047, 0.098, 0.6892], ["O", 0.8424, 0.1693, 0.6024], ["La", 0.069, 0.1388, 0.61], ["O", 0.9144, 0.5262, 0.7651], ["La", 0.3149, 0.6371, 0.6932], ["La", 0.1332, 0.4765, 0.6251], ["O", 0.6183, 0.4684, 0.6345], ["O", 0.5755, 0.7188, 0.9587], ["O", 0.9813, 0.9439, 0.6228], ["O", 0.6767, 0.0735, 0.71], ["O", 0.128, 0.1244, 0.4361], ["O", 0.9947, 0.3697, 0.8352], ["La", 0.1094, 0.1782, 0.8339], ["O", 0.4252, 0.6803, 0.6257], ["O", 0.1228, 0.6253, 0.4383], ["O", 0.4388, 0.824, 0.827], ["O", 0.8952, 0.8759, 0.8834], ["O", 0.1256, 0.7056, 0.6423], ["La", 0.5068, 0.2584, 0.4881], ["O", 0.9037, 0.6524, 0.531], ["O", 0.5044, 0.4599, 0.4689], ["O", 0.0291, 0.3516, 0.5812], ["O", 0.9618, 0.0211, 0.8186], ["O", 0.4394, 0.9083, 0.5613], ["O", 0.9633, 0.4067, 0.6723], ["Ga", 0.565, 0.9303, 0.8114], ["La", 0.02, 0.9885, 0.9354], ["La", 0.6673, 0.8095, 0.7322], ["O", 0.1448, 0.5363, 0.718], ["La", 0.1805, 0.3519, 0.5255], ["O", 0.0822, 0.8803, 0.7569], ["La", 0.4417, 0.0016, 0.6851], ["La", 0.7983, 0.1916, 0.5332], ["La", 0.159, 0.6081, 0.9072], ["La", 0.0405, 0.8354, 0.8341], ["La", 0.6446, 0.6969, 0.6264]]}, "structure_after_r2scan": {"lattice_angstrom": [[11.106, 0.0, 0.0], [0.0, 11.106, 0.0], [0.0, 0.0, 32.766]], "sites_fractional": [["Si", 0.0257, 0.0093, 0.4254], ["Ge", 0.2304, 0.2245, 0.4203], ["Si", 0.0373, 0.5038, 0.428], ["Ge", 0.243, 0.7456, 0.436], ["Si", 0.5231, 0.0052, 0.4244], ["Ge", 0.7229, 0.2385, 0.4229], ["Si", 0.5222, 0.5165, 0.4241], ["Ge", 0.7293, 0.7406, 0.424], ["Si", 0.1251, 0.3731, 0.3792], ["Ge", 0.3796, 0.1124, 0.3809], ["Si", 0.1293, 0.8676, 0.3818], ["Ge", 0.372, 0.6315, 0.385], ["Si", 0.6155, 0.3757, 0.3783], ["Ge", 0.8805, 0.1229, 0.3842], ["Si", 0.6222, 0.8748, 0.3787], ["Ge", 0.8851, 0.6188, 0.3857], ["Si", 0.9992, 0.2489, 0.3397], ["Ge", 0.2447, 0.9954, 0.3389], ["Si", 0.002, 0.7483, 0.3409], ["Ge", 0.252, 0.5023, 0.34], ["Si", 0.4974, 0.2457, 0.3389], ["Ge", 0.7508, 0.0021, 0.3396], ["Si", 0.499, 0.7465, 0.3398], ["Ge", 0.7502, 0.5018, 0.3404], ["Si", 0.1223, 0.125, 0.2966], ["Ge", 0.3778, 0.375, 0.2966], ["Si", 0.1223, 0.625, 0.2966], ["Ge", 0.3778, 0.875, 0.2966], ["Si", 0.6223, 0.125, 0.2966], ["Ge", 0.8778, 0.375, 0.2966], ["Si", 0.6223, 0.625, 0.2966], ["Ge", 0.8778, 0.875, 0.2966], ["Si", 0.0027, 0.0, 0.2542], ["Ge", 0.2472, 0.25, 0.2542], ["Si", 0.0027, 0.5, 0.2542], ["Ge", 0.2472, 0.75, 0.2542], ["Si", 0.5027, 0.0, 0.2542], ["Ge", 0.7472, 0.25, 0.2542], ["Si", 0.5027, 0.5, 0.2542], ["Ge", 0.7472, 0.75, 0.2542], ["Si", 0.1223, 0.375, 0.2118], ["Ge", 0.3778, 0.125, 0.2118], ["Si", 0.1223, 0.875, 0.2118], ["Ge", 0.3778, 0.625, 0.2118], ["Si", 0.6223, 0.375, 0.2118], ["Ge", 0.8778, 0.125, 0.2118], ["Si", 0.6223, 0.875, 0.2118], ["Ge", 0.8778, 0.625, 0.2118], ["Si", 0.0027, 0.25, 0.1695], ["Ge", 0.2472, 0.0, 0.1695], ["Si", 0.0027, 0.75, 0.1695], ["Ge", 0.2472, 0.5, 0.1695], ["Si", 0.5027, 0.25, 0.1695], ["Ge", 0.7472, 0.0, 0.1695], ["Si", 0.5027, 0.75, 0.1695], ["Ge", 0.7472, 0.5, 0.1695], ["Si", 0.1223, 0.125, 0.1271], ["Ge", 0.3778, 0.375, 0.1271], ["Si", 0.1223, 0.625, 0.1271], ["Ge", 0.3778, 0.875, 0.1271], ["Si", 0.6223, 0.125, 0.1271], ["Ge", 0.8778, 0.375, 0.1271], ["Si", 0.6223, 0.625, 0.1271], ["Ge", 0.8778, 0.875, 0.1271], ["Si", 0.0023, 0.0013, 0.0845], ["Ge", 0.248, 0.2487, 0.0835], ["Si", 0.9994, 0.5021, 0.0866], ["Ge", 0.2506, 0.7504, 0.0854], ["Si", 0.4997, 0.0047, 0.0845], ["Ge", 0.7431, 0.2509, 0.0859], ["Si", 0.5026, 0.5021, 0.0838], ["Ge", 0.7446, 0.7513, 0.0833], ["Si", 0.1175, 0.3786, 0.0448], ["Ge", 0.3828, 0.1306, 0.0388], ["Si", 0.1274, 0.8767, 0.0433], ["Ge", 0.3881, 0.6368, 0.0414], ["Si", 0.6176, 0.3711, 0.0417], ["Ge", 0.8724, 0.1262, 0.0444], ["Si", 0.6186, 0.8825, 0.0417], ["Ge", 0.8757, 0.6204, 0.0427], ["Si", 0.9798, 0.2674, 0.0056], ["Ge", 0.2738, 0.9789, 0.9981], ["Si", 0.0216, 0.7314, 0.0062], ["Ge", 0.2328, 0.5245, 0.0062], ["Si", 0.5213, 0.2396, 0.9943], ["Ge", 0.7269, 0.0248, 0.999], ["Si", 0.491, 0.7797, 0.9962], ["Ge", 0.7639, 0.4719, 0.9995], ["O", 0.9634, 0.9433, 0.4625], ["O", 0.3958, 0.6043, 0.7499], ["O", 0.2516, 0.8348, 0.7043], ["La", 0.7731, 0.3411, 0.7981], ["O", 0.1946, 0.5024, 0.5634], ["O", 0.4433, 0.2132, 0.783], ["La", 0.8966, 0.7535, 0.5934], ["La", 0.3724, 0.6152, 0.824], ["O", 0.4607, 0.3004, 0.9548], ["La", 0.9804, 0.7434, 0.4904], ["La", 0.3434, 0.1057, 0.577], ["O", 0.9506, 0.7931, 0.9694], ["La", 0.8847, 0.3727, 0.9032], ["La", 0.7456, 0.3877, 0.6229], ["O", 0.0514, 0.1881, 0.9731], ["O", 0.6524, 0.6258, 0.7032], ["O", 0.47, 0.4602, 0.863], ["La", 0.8722, 0.5985, 0.7014], ["La", 0.2317, 0.7981, 0.5918], ["La", 0.7903, 0.7287, 0.9277], ["O", 0.6084, 0.1229, 0.4341], ["O", 0.2171, 0.9811, 0.6282], ["O", 0.1343, 0.2664, 0.6497], ["Ga", 0.5847, 0.1627, 0.7536], ["O", 0.0943, 0.3987, 0.9106], ["La", 0.7407, 0.9987, 0.6493], ["O", 0.2837, 0.4544, 0.6429], ["O", 0.7987, 0.5951, 0.6276], ["O", 0.7502, 0.7759, 0.4753], ["La", 0.4783, 0.5293, 0.9278], ["O", 0.2856, 0.2769, 0.4665], ["La", 0.0596, 0.4941, 0.7905], ["O", 0.2853, 0.2051, 0.8753], ["La", 0.045, 0.8946, 0.6857], ["O", 0.5489, 0.8751, 0.6677], ["O", 0.6797, 0.8754, 0.7991], ["O", 0.2288, 0.0283, 0.9493], ["O", 0.2859, 0.4836, 0.9576], ["O", 0.6682, 0.3697, 0.5517], ["O", 0.8803, 0.36, 0.9848], ["O", 0.3374, 0.3351, 0.7133], ["O", 0.1547, 0.152, 0.5553], ["O", 0.1202, 0.8297, 0.9009], ["O", 0.37, 0.305, 0.547], ["O", 0.5228, 0.0244, 0.8597], ["La", 0.5205, 0.4622, 0.711], ["La", 0.4024, 0.49, 0.5845], ["La", 0.846, 0.0239, 0.7568], ["O", 0.7132, 0.5096, 0.9504], ["O", 0.4649, 0.9625, 0.7585], ["O", 0.6228, 0.1408, 0.9823], ["La", 0.2287, 0.268, 0.9363], ["O", 0.6842, 0.1365, 0.7984], ["Ga", 0.2994, 0.2345, 0.7561], ["O", 0.0043, 0.4357, 0.4689], ["O", 0.8195, 0.8428, 0.7009], ["O", 0.1601, 0.6396, 0.8305], ["O", 0.3951, 0.1798, 0.6418], ["O", 0.9189, 0.5993, 0.8987], ["O", 0.4792, 0.9399, 0.4643], ["O", 0.5577, 0.6454, 0.5533], ["La", 0.5702, 0.8774, 0.5312], ["La", 0.6917, 0.5478, 0.5125], ["O", 0.7102, 0.2774, 0.8687], ["O", 0.1215, 0.6356, 0.9879], ["La", 0.4829, 0.2395, 0.8541], ["O", 0.5841, 0.1028, 0.533], ["O", 0.0627, 0.7943, 0.5481], ["O", 0.6985, 0.8562, 0.5912], ["O", 0.2421, 0.093, 0.7329], ["Ga", 0.2949, 0.2975, 0.6607], ["O", 0.3833, 0.8679, 0.9792], ["La", 0.0255, 0.2764, 0.7132], ["O", 0.1775, 0.9741, 0.836], ["La", 0.3129, 0.8988, 0.8884], ["O", 0.727, 0.2969, 0.4724], ["O", 0.1711, 0.307, 0.7817], ["O", 0.3494, 0.6725, 0.8958], ["La", 0.7564, 0.0575, 0.8655], ["O", 0.9495, 0.1496, 0.8939], ["O", 0.6312, 0.6118, 0.4332], ["La", 0.2528, 0.912, 0.773], ["O", 0.7807, 0.9747, 0.9523], ["O", 0.6347, 0.3216, 0.7402], ["O", 0.921, 0.2194, 0.7691], ["O", 0.9532, 0.0896, 0.6913], ["O", 0.7875, 0.1707, 0.6073], ["La", 0.0224, 0.1318, 0.6097], ["O", 0.8661, 0.5151, 0.7663], ["La", 0.2574, 0.6254, 0.6928], ["La", 0.0699, 0.4698, 0.6198], ["O", 0.5562, 0.4672, 0.6384], ["O", 0.5637, 0.7192, 0.9593], ["O", 0.9345, 0.9414, 0.6229], ["O", 0.6553, 0.0663, 0.7143], ["O", 0.1191, 0.1167, 0.4372], ["O", 0.9543, 0.3674, 0.8361], ["La", 0.0702, 0.1773, 0.8333], ["O", 0.3715, 0.678, 0.6265], ["O", 0.1181, 0.6239, 0.4381], ["O", 0.4028, 0.8226, 0.8245], ["O", 0.8619, 0.8723, 0.8856], ["O", 0.0704, 0.6983, 0.6425], ["La", 0.4892, 0.2612, 0.4938], ["O", 0.8627, 0.6362, 0.5332], ["O", 0.494, 0.4618, 0.4682], ["O", 0.9766, 0.3328, 0.5753], ["O", 0.9212, 0.0226, 0.8225], ["O", 0.3957, 0.9057, 0.5629], ["O", 0.9044, 0.401, 0.6707], ["Ga", 0.5287, 0.9344, 0.812], ["La", 0.0017, 0.9887, 0.9354], ["La", 0.6204, 0.8143, 0.7324], ["O", 0.0868, 0.5325, 0.719], ["La", 0.1429, 0.3387, 0.5236], ["O", 0.037, 0.8761, 0.7606], ["La", 0.379, 0.9961, 0.6814], ["La", 0.7677, 0.1961, 0.5385], ["La", 0.1332, 0.6085, 0.9074], ["La", 0.0078, 0.8354, 0.8353], ["La", 0.5896, 0.6973, 0.6286]]}, "definitions": "The barrier for holes is the channel's valence edge less the insulator's, and that for electrons is the insulator's conduction edge less the channel's. By our own rule, the glass's valence edge passes over one filled level for every 20 anions, which in oxides usually puts it 0.2 to 0.7 eV under the highest, and with nitrogen can put it further. Its conduction edge passes over up to as many empty levels that are spread over fewer than ten atoms.", "run_times": ["r²SCAN and HSE06 on the channel's crystal in our DFT code (8 atoms): 40 s on 16 vCPUs (AMD EPYC).", "melt, quench and vibrations of the glass with PET-MAD, 6 runs (95 atoms): 1,772 to 2,278 s each on 4 vCPUs (AMD EPYC, Intel Xeon).", "r²SCAN relaxation of the glass in our DFT code, 6 runs (95 atoms): 140 to 1,035 s each on 16 vCPUs (AMD EPYC).", "levels of the glass in our DFT code, once with HSE06 and twice with dielectric-dependent PBE0, 6 runs (95 atoms): 300 to 562 s each on 16 vCPUs (AMD EPYC, Intel Xeon).", "melt and quench of the insulator on the channel with PET-MAD, 10 runs (209 atoms): 500 to 1,359 s each on 16 vCPUs (AMD EPYC, Intel Xeon).", "r²SCAN relaxation of the stack in our DFT code, 10 runs (209 atoms): 167 to 677 s each on 16 vCPUs (AMD EPYC, Intel Xeon)."]}